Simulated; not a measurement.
{"property": "core-level binding energies and their shifts (XPS)", "surface": "bare C54-TiSi₂(001)", "species": "GaEt3 (triethylgallium), after a reaction on the surface. It is split into C4H10Ga (bonded to the surface's Si and Ti) and C2H5 (bonded to the surface's Si and Ti). Within the adsorbate 1 Ga–C bond opened. Within the slab 4 Si–Si bonds opened and 2 Si–Si bonds formed.", "structure_from": "r²SCAN+rVV10 in our DFT code relaxed it, after a search with a learned potential. That search was for the whole adsorbate and met this product on the way, so other products may lie lower, and the barrier to it wasn't calculated. In that functional it lies at -2.68 eV from the clean slab and the free adsorbate.", "series": ["Core levels of the products of the adsorption of compounds of Ga on bare C54-TiSi₂(001), changing the ligands", "Core levels of the products of the adsorption of GaEt3 on bare silicides and aluminides, changing the compound"], "slab": "The slab was cut from the bulk crystal, with 4 atomic layers. The lowest 2 are held at the bulk's places. Here its cell has 32 Ti, 64 Si, Ga, 6 C and 15 H in all, on 1.57 nm², which makes 0.64 of the added species per nm². This four-layer slab takes a slight (2×1) distortion, which is calculated and not a measured one. The clean face is metastable, as a rearranged form of a slab of 96 atoms lies about 1.1 eV lower in r²SCAN+rVV10.", "definition": "A binding energy is the energy that takes one electron out of that atom's core shell, with the other electrons relaxed and the nuclei held, as in the main line of an X-ray photoelectron spectrum (XPS). It counts from the Fermi level. For a shift from a gas, the clean face's work function is added. A shift is this line less the other, so that a positive one is a higher binding energy. Its initial-state part is the change in the depth of the shell's Kohn–Sham level without a hole, and its final-state part is the rest, which is negative where the hole is better screened. Satellites, multiplets and vibrations are left out.", "method": "Plane-wave PAW DFT in VASP 6.6.1, in r²SCAN, RPBE and PBEsol, all on that one structure, with a cutoff of 450 eV, real-space projectors, Gaussian smearing of 0.15 eV, a Γ-centred 3×3 mesh, and the Coulomb kernel cut off across the vacuum. The PAW files are Ti_sv, Si_GW, Ga_d, C and H. Each energy is the difference of two self-consistent total energies, with and without the hole (ΔSCF). The hole is spherical and has no spin, and the rest of the core is frozen. The runs have no spin. The electron goes to the Fermi level. Our own classical correction, for a charge and its mirror image with the calculated dipole, takes out the repulsion of the hole's periodic images. Charges are Bader's, from critic2, and count the hole's own. They're only a rough guide to a shift, since a hole makes its atom's basin swell, and the border between two atoms of one element moves easily. So a species' gain of Bader electrons overstates what the hole draws from the slab, most of all where its atom is bonded to the surface. A bond here is a distance within about 0.4 Å of the sum of two covalent radii.", "scale": "The calculation gives only differences, so each functional is made to match one measured line of each element, which no shift depends on: Ga 2p3/2 at 1116.4 eV from the Fermi level in gallium (as given by the X-Ray Data Booklet); C 1s at 290.84 eV in CH4 gas (as given by Wang and Chong, 2025); Ti 2p3/2 at 453.8 eV from the Fermi level in titanium (as given by the X-Ray Data Booklet); Si 2p3/2 at 107.1 eV in SiH4 gas (our estimate from the 107.3 eV that Ozaki et al., 2016 give for Si 2p, which we take for the doublet's centre).", "known_errors": "Our lab check was on faces of metals, clean and with atoms or small molecules. r²SCAN missed 19 measured shifts of the substrate's own top atoms by 0.07 eV on average, or 20% of their mean size (RPBE by 0.06 eV and PBEsol by 0.06 eV), and by 0.1 at most, and had the right sign in 15 of the 15 of 0.2 eV or more. It missed 34 binding energies by 0.20 eV on average, or 0.05% (RPBE by 0.26 eV and PBEsol by 0.27 eV), and by 0.7 at most. In a change of those from one species or surface to another it missed by 0.29 eV, or 23% of the changes' mean size. That met our own marks. It had no case like this one, with such a species on this sort of substrate, so these values' errors may be larger. The scale of Ga and Ti is set in a metallic crystal, and carries over to other materials less well. On such scales r²SCAN's binding energies of gases were off from measurements by -0.1 to +0.1 eV for Sn, -1.2 to -0.3 eV for Ti, -1.1 to -0.3 eV for Cr, +0.3 to +0.4 eV for Fe and +0.2 to +0.9 eV for Co (at most 0.3%), and no other element was tested. A distance between such a line and another element's has that error too, and shifts between like compounds should be surer. On the molecules by which we chose the PAW files, r²SCAN's shifts differed on average from those of all-electron PySCF, whose whole core relaxes, by 0.04 eV for Ga (2%; 4 molecules; 0.29 eV in the final-state part alone), 0.05 eV for C (1%; 10 molecules; 0.03 eV in the final-state part alone), 0.09 eV for Ti (3%; 3 molecules; 0.10 eV in the final-state part alone) and 0.18 eV for Si (7%; 6 molecules; 0.11 eV in the final-state part alone). In tests on Al, Cu or Ru, a line moved by 0.02 eV on average and 0.07 at most with the holes twice as far apart, at the same coverage (6 holes, in PBEsol); by 0.01 eV on average and 0.02 at most with a finer k-mesh (6 holes, in PBEsol); by 0.04 eV on average and 0.14 at most with a cutoff of 600 eV and exact projectors (6 holes, in r²SCAN). At the top of a tall species the holes' distance moved one by 0.11 eV. No thicker slab of a metal was tested. No shift of a surface species from a free molecule was checked against measurements, and such a one also has the error of the face's vacuum level. The lines are for this coverage, and include the field of the species in the other cells. In three PBEsol tests outside metals, a quarter of the coverage moved a line by 0.14 to 0.37 eV, or 14 to 27% of the species' change to the vacuum level. A line also depends on its structure: bonds 0.02 Å shorter moved one molecule's Hf 4f by 0.22 eV.", "not_calculated": "The lines of 2 further sorts of atom in or beside the species.", "substrate": {"about": "Its own lines are of a hole in a supercell of 108 atoms of the bulk crystal, at the slab's calculated lattice. The scales' crystals have lattices of their own, so even a pure metal's line can differ a little from the one that sets its scale.", "binding_energy_eV": {"Ti 2p3/2": {"r²SCAN": 453.35, "RPBE": 453.39, "PBEsol": 453.36}, "Si 2p3/2": {"r²SCAN": 98.97, "RPBE": 99.08, "PBEsol": 99.16}}, "clean_face's_work_function_eV": {"r²SCAN": 3.76, "RPBE": 3.66, "PBEsol": 3.84}, "work_function_with_the_species_in_r²SCAN_eV": 3.34}, "lines": [{"line": "Ga 2p3/2", "atom": "Ga1", "which_is": "Ga in C4H10Ga, bonded to 2 C, and to 2 Si and 2 Ti of the surface", "atoms_like_it_with_itself": 1, "bond_lengths_ang": {"C": [2.02, 2.02], "surface Si": [2.42, 2.44], "surface Ti": [2.77, 2.89]}, "height_over_the_clean_face's_outermost_heavy_atom_ang": 1.6, "binding_energy_eV": {"r²SCAN": 1116.58, "RPBE": 1116.54, "PBEsol": 1116.53}, "shifts": [{"from": "free GaEt3's Ga bonded to 3 C", "eV": {"r²SCAN": -2.42, "RPBE": -2.41, "PBEsol": -2.29}, "initial-state_part_in_r²SCAN_eV": 0.73, "final-state_part_in_r²SCAN_eV": -3.15}], "in_r²SCAN": {"bader_charge_without_and_with_the_hole_e": [0.57, 0.4], "species'_gain_of_bader_electrons_with_the_hole": 1.07, "correction_for_the_hole's_images_already_included_eV": 0.0}}, {"line": "C 1s", "atom": "C2", "which_is": "C in C2H5, bonded to 2 H and C, and to Si of the surface", "atoms_like_it_with_itself": 1, "bond_lengths_ang": {"H": [1.09, 1.1], "C": [1.53], "surface Si": [1.95]}, "height_over_the_clean_face's_outermost_heavy_atom_ang": 2.2, "binding_energy_eV": {"r²SCAN": 284.25, "RPBE": 284.26, "PBEsol": 284.32}, "shifts": [{"from": "free GaEt3's C bonded to 2 H, C and Ga", "eV": {"r²SCAN": -1.47, "RPBE": -1.52, "PBEsol": -1.44}, "initial-state_part_in_r²SCAN_eV": 0.77, "final-state_part_in_r²SCAN_eV": -2.24}], "in_r²SCAN": {"bader_charge_without_and_with_the_hole_e": [-0.6, -1.31], "species'_gain_of_bader_electrons_with_the_hole": 0.47, "correction_for_the_hole's_images_already_included_eV": -0.01}}, {"line": "C 1s", "atom": "C3", "which_is": "C in C2H5, bonded to 3 H and C, and to Ti of the surface", "atoms_like_it_with_itself": 1, "bond_lengths_ang": {"H": [1.09, 1.1, 1.11], "C": [1.53], "surface Ti": [2.68]}, "height_over_the_clean_face's_outermost_heavy_atom_ang": 2.5, "binding_energy_eV": {"r²SCAN": 285.32, "RPBE": 285.27, "PBEsol": 285.27}, "shifts": [{"from": "free GaEt3's C bonded to 3 H and C", "eV": {"r²SCAN": -1.24, "RPBE": -1.34, "PBEsol": -1.23}, "initial-state_part_in_r²SCAN_eV": 1.17, "final-state_part_in_r²SCAN_eV": -2.41}], "in_r²SCAN": {"bader_charge_without_and_with_the_hole_e": [-0.09, -1.16], "species'_gain_of_bader_electrons_with_the_hole": 0.44, "correction_for_the_hole's_images_already_included_eV": -0.02}}, {"line": "C 1s", "atom": "C4", "which_is": "C in C4H10Ga, bonded to 2 H, C and Ga, and to Ti of the surface", "atoms_like_it_with_itself": 1, "bond_lengths_ang": {"H": [1.09, 1.11], "C": [1.53], "Ga": [2.02], "surface Ti": [2.74]}, "height_over_the_clean_face's_outermost_heavy_atom_ang": 2.6, "binding_energy_eV": {"r²SCAN": 284.59, "RPBE": 284.59, "PBEsol": 284.67}, "shifts": [{"from": "free GaEt3's C bonded to 2 H, C and Ga", "eV": {"r²SCAN": -1.13, "RPBE": -1.2, "PBEsol": -1.1}, "initial-state_part_in_r²SCAN_eV": 1.27, "final-state_part_in_r²SCAN_eV": -2.4}], "in_r²SCAN": {"bader_charge_without_and_with_the_hole_e": [-0.35, -1.17], "species'_gain_of_bader_electrons_with_the_hole": 0.61, "correction_for_the_hole's_images_already_included_eV": -0.02}}, {"line": "C 1s", "atom": "C5", "which_is": "C in C4H10Ga, bonded to 2 H, C and Ga", "atoms_like_it_with_itself": 1, "bond_lengths_ang": {"H": [1.09, 1.11], "C": [1.53], "Ga": [2.02]}, "height_over_the_clean_face's_outermost_heavy_atom_ang": 2.8, "binding_energy_eV": {"r²SCAN": 284.55, "RPBE": 284.54, "PBEsol": 284.63}, "shifts": [{"from": "free GaEt3's C bonded to 2 H, C and Ga", "eV": {"r²SCAN": -1.17, "RPBE": -1.25, "PBEsol": -1.14}, "initial-state_part_in_r²SCAN_eV": 1.18, "final-state_part_in_r²SCAN_eV": -2.35}], "in_r²SCAN": {"bader_charge_without_and_with_the_hole_e": [-0.27, -1.16], "species'_gain_of_bader_electrons_with_the_hole": 0.62, "correction_for_the_hole's_images_already_included_eV": -0.03}}, {"line": "C 1s", "atom": "C6", "which_is": "C in C4H10Ga, bonded to 3 H and C", "atoms_like_it_with_itself": 2, "bond_lengths_ang": {"H": [1.09, 1.09, 1.09], "C": [1.53]}, "height_over_the_clean_face's_outermost_heavy_atom_ang": 3.6, "binding_energy_eV": {"r²SCAN": 285.29, "RPBE": 285.28, "PBEsol": 285.24}, "shifts": [{"from": "free GaEt3's C bonded to 3 H and C", "eV": {"r²SCAN": -1.27, "RPBE": -1.33, "PBEsol": -1.26}, "initial-state_part_in_r²SCAN_eV": 0.61, "final-state_part_in_r²SCAN_eV": -1.88}], "in_r²SCAN": {"bader_charge_without_and_with_the_hole_e": [0.09, -1.09], "species'_gain_of_bader_electrons_with_the_hole": 0.51, "range_of_the_like_atoms'_initial-state_shifts_from_this_one_eV": [0.0, 0.11], "correction_for_the_hole's_images_already_included_eV": -0.07}}, {"line": "Ti 2p3/2", "atom": "Ti7", "which_is": "surface Ti bonded to H and 7 Si, and to C and Ga of the species", "atoms_like_it_with_itself": 1, "bond_lengths_ang": {"H": [2.15], "Si": "2.52 to 2.88", "species C": [2.74], "species Ga": [2.89]}, "height_over_the_clean_face's_outermost_heavy_atom_ang": 0.0, "binding_energy_eV": {"r²SCAN": 453.83, "RPBE": 453.84, "PBEsol": 453.82}, "shifts": [{"from": "the substrate's own line", "eV": {"r²SCAN": 0.48, "RPBE": 0.44, "PBEsol": 0.45}, "initial-state_part_in_r²SCAN_eV": 0.85, "final-state_part_in_r²SCAN_eV": -0.37}], "in_r²SCAN": {"bader_charge_without_and_with_the_hole_e": [1.24, 0.84], "correction_for_the_hole's_images_already_included_eV": 0.0}}, {"line": "Si 2p3/2", "atom": "Si8", "which_is": "surface Si bonded to 2 Si and 3 Ti, and to C of the species", "atoms_like_it_with_itself": 1, "bond_lengths_ang": {"Si": [2.42, 2.46], "Ti": [2.65, 2.67, 2.86], "species C": [1.95]}, "height_over_the_clean_face's_outermost_heavy_atom_ang": 0.3, "binding_energy_eV": {"r²SCAN": 99.3, "RPBE": 99.39, "PBEsol": 99.48}, "shifts": [{"from": "the substrate's own line", "eV": {"r²SCAN": 0.33, "RPBE": 0.31, "PBEsol": 0.32}, "initial-state_part_in_r²SCAN_eV": 0.27, "final-state_part_in_r²SCAN_eV": 0.06}], "in_r²SCAN": {"bader_charge_without_and_with_the_hole_e": [0.21, -0.62], "correction_for_the_hole's_images_already_included_eV": 0.0}}, {"line": "Ti 2p3/2", "atom": "Ti9", "which_is": "surface Ti bonded to 8 Si, and to C of the species", "atoms_like_it_with_itself": 1, "bond_lengths_ang": {"Si": "2.55 to 3.00", "species C": [2.68]}, "height_over_the_clean_face's_outermost_heavy_atom_ang": 0.0, "binding_energy_eV": {"r²SCAN": 453.75, "RPBE": 453.76, "PBEsol": 453.73}, "shifts": [{"from": "the substrate's own line", "eV": {"r²SCAN": 0.39, "RPBE": 0.36, "PBEsol": 0.37}, "initial-state_part_in_r²SCAN_eV": 0.72, "final-state_part_in_r²SCAN_eV": -0.33}], "in_r²SCAN": {"bader_charge_without_and_with_the_hole_e": [1.23, 0.83], "correction_for_the_hole's_images_already_included_eV": 0.0}}, {"line": "Ti 2p3/2", "atom": "Ti10", "which_is": "surface Ti bonded to 7 Si, and to Ga of the species", "atoms_like_it_with_itself": 1, "bond_lengths_ang": {"Si": "2.54 to 2.91", "species Ga": [2.77]}, "height_over_the_clean_face's_outermost_heavy_atom_ang": 0.0, "binding_energy_eV": {"r²SCAN": 453.96, "RPBE": 453.95, "PBEsol": 453.93}, "shifts": [{"from": "the substrate's own line", "eV": {"r²SCAN": 0.61, "RPBE": 0.55, "PBEsol": 0.57}, "initial-state_part_in_r²SCAN_eV": 1.03, "final-state_part_in_r²SCAN_eV": -0.42}], "in_r²SCAN": {"bader_charge_without_and_with_the_hole_e": [1.26, 0.85], "correction_for_the_hole's_images_already_included_eV": 0.0}}], "agreement_of_the_functionals": {"shifts_whose_sign_they_agree_on": 10, "shifts_whose_sign_they_disagree_on": 0, "their_mean_span": "0.07 eV, or 7% of the shifts' mean size"}, "clean_face's_top_atoms'_binding_energies_in_r²SCAN_eV": ["Si bonded to 2 Si and 4 Ti, 0.1 Å deep: 99.04", "Ti bonded to 8 Si, 0.1 Å deep: 453.74", "Ti bonded to 10 Si, 2.2 Å deep: 453.35", "Ti bonded to 10 Si, 2.1 Å deep: 453.68", "Si bonded to 2 Si and 5 Ti, 2.2 Å deep: 99.11"], "structure": {"about": "In Å, with z along the outward normal. The atoms with lines are numbered, and the rest of the species and the slab's nearest atoms follow.", "cell_ang": [[12.547, 0.0, 0.0], [-1.763, 12.492, 0.0], [0.0, 0.0, 21.0]], "atoms": ["Ga1 0.00 0.00 0.00", "C2 -4.01 -0.47 0.57", "C3 -5.48 -0.28 0.90", "C4 1.14 -1.32 1.01", "C5 -0.99 1.32 1.17", "C6 -0.02 2.19 1.96", "Ti7 1.77 -1.59 -1.64", "Si8 -3.73 -0.98 -1.29", "Ti9 -6.23 -0.14 -1.66", "Ti10 -1.59 1.61 -1.61", "C 0.28 -2.28 1.83", "H 0.89 -2.94 2.46", "H -0.40 -1.74 2.49", "H -0.33 -2.92 1.18", "H 1.91 -1.92 0.48", "H 1.75 -0.68 1.66", "H -5.67 -0.10 1.97", "H -5.90 0.63 0.42", "H -6.09 -1.15 0.64", "H -3.57 -1.25 1.20", "H -3.47 0.46 0.78", "H 0.64 1.58 2.58", "H 0.62 2.78 1.29", "H -0.55 2.89 2.61", "H -1.71 1.98 0.64", "H -1.62 0.72 1.84", "Si 1.29 1.21 -1.65", "Si -1.35 -1.06 -1.73", "Si -5.32 -2.82 -1.65", "Si 1.37 -0.29 -3.76", "Si -2.17 2.81 -3.77", "Si -5.71 -1.44 -3.79", "Si -6.61 1.17 -3.83", "Si -6.90 2.34 -1.74", "Si 2.66 -4.02 -1.70", "Si 2.31 -2.90 -3.82", "Si -1.20 0.21 -3.78", "Ti -2.63 -3.34 -1.74", "Si -8.88 0.31 -1.64", "Si -8.06 -2.11 -1.66", "Si 0.22 3.60 -1.69", "Si -2.57 4.21 -1.61", "Si -3.13 -1.96 -3.83", "Ti -3.92 0.64 -3.65", "Si -4.38 2.22 -1.70", "Si 0.12 -3.94 -1.73", "Ti -0.41 -2.42 -3.74", "Ti 0.54 2.27 -3.84", "Ti -8.43 -0.87 -3.85"]}, "run_times": ["the ground state of a slab in VASP, in PBEsol and then RPBE and then r²SCAN (118 atoms): 2,568 s on 16 vCPUs (AMD EPYC).", "a core hole of a slab in VASP, in PBEsol and then RPBE and then r²SCAN, 10 runs (118 atoms): 1,948 to 5,721 s each on 16 vCPUs (AMD EPYC, Intel Xeon)."]}